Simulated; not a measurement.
{"formula": "Pd6PtIn2", "space_group": "Fmmm", "property": "Bader charges", "method": {"name": "r²SCAN, with Bader's analysis of the density", "program": "our DFT code", "known_error": "In our tests on over 100 crystals, our DFT code's and VASP's mean charges of an element differed by 0.01 e in the median, and by about 0.3 e at most, in perchlorates, where our DFT code's match a calculation with all the electrons."}, "notes": ["Sites are numbered by element in the order of the structure's list, and are given only where an element's atoms differ by 0.05 e or more.", "A Bader charge is not an oxidation state: in a salt it's usually smaller, and in an alloy it also counts how the atoms share the space.", "Our own script averages the atoms' charges, and gives any maximum of the density on a bond between two like atoms of a non-metal or metalloid to those atoms.", "Electrons between the atoms, as in an electride, count as an atom's unless the density has a maximum there.", "The values leave out spin–orbit coupling."], "structure": {"cell": {"a": 4.142, "b": 11.06, "c": 12.556}, "sites": [["Pd", "8h", 0, 0.3279, 0], ["Pd", "16m", 0, 0.1634, 0.1702], ["Pt", "4a", 0, 0, 0], ["In", "8i", 0, 0, 0.3454]], "relaxed_in": "r²SCAN", "starting_structure": "a calculated one from the Alexandria database"}, "values": {"mean_charges_e": {"Pd": -0.2, "Pt": -0.54, "In": 0.86}, "charges_of_unlike_sites_e": {"Pd1": -0.14, "Pd2": -0.23}, "mean_basin_volumes_Å3": {"Pd": 16.2, "Pt": 18.2, "In": 14.3}}, "ground_state": {"method": "r²SCAN", "program": "our DFT code", "energy_above_hull_meV_per_atom": 65, "magnetic_order": "none"}, "run_times": {"this_property": ["Our DFT code, r²SCAN single point with Bader charges (9 atoms, 648 k-points): 43 s on 4 vCPUs (Intel Xeon)."]}}